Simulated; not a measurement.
{"formula": "Co4Pt5", "space_group": "I4/mmm", "property": "surface energy and work function", "of": {"face": "(1 0 0)", "terminations": ["3 Pt, with Co2Pt at 1.43 Å beneath it as cut", "Co2Pt, with Co2Pt at 1.21 Å beneath it as cut"]}, "method": {"name": "r²SCAN on a slab", "program": "dft", "known_error": "In our r²SCAN tests on four faces of Fe and Ni, work functions were 0.25 to 1.0 eV too low, and Fe's mean surface energy matched measurement; other magnets' are untested."}, "notes": ["The slab was started in the crystal's magnetic order, and no other was tried at the face.", "The surface stress is rough: in our test on one face of a metal, it went from 0.8 to 1.9 N/m with the mesh and the thickness.", "The moments are sizes, for each element's outermost atoms, however deep those lie. Each is within a sphere whose radius is about 0.4 of its atom's shortest bond, so a change in that bond at the face changes the value by that alone.", "The cut breaks 33.2 Co–Pt (2.63 to 2.74 Å), 19.9 Pt–Pt (2.63 to 2.87 Å) and 6.6 Co–Co (2.85 Å) bonds per nm², for the two new faces together.", "The slab's two sides differ, so its energy and stress are their means, and any pair of numbers is in the order of the terminations.", "The slab is bare and stoichiometric. A learned potential (PET-OMat) chose its cut and starting positions, from which r²SCAN relaxed it, with its middle held. A reconstruction may have been missed, and no other thickness was tried.", "The values leave out spin–orbit coupling.", "The remaining notes are on the crystal's structure and ground state.", "r²SCAN puts the magnetic metals Cr, Fe and Co too low in energy beside many of their compounds, so one that has been made can seem unstable, most of all where that element is among its competing phases.", "r²SCAN can give a metal moments that are too large, or that the real one lacks, and can choose the wrong order."], "values": {"mean_surface_energy_J_per_m2": 2.11, "work_function_eV": [5.01, 4.45], "mean_tensile_surface_stress_averaged_over_directions_N_per_m": 2.1, "outer_atoms_move_out_from_slab_middle_A": [{"Pt": -0.07}, {"Pt": -0.01, "Co": -0.13}], "moment_within_spheres_of_topmost_atoms_μB": [{"Pt": 0.42, "Co": 2.26}, {"Pt": 0.4, "Co": 2.28}], "their_moment_within_spheres_in_the_crystal_μB": [{"Pt": 0.38, "Co": 2.19}, {"Pt": 0.36, "Co": 2.19}]}, "structure": {"cell": {"a": 8.137, "c": 3.7}, "sites": [["Co", "8h", 0.3247, 0.3247, 0], ["Pt", "2a", 0, 0, 0], ["Pt", "8i", 0.3235, 0, 0]], "relaxed_in": "r²SCAN", "starting_structure": "a calculated one from the Alexandria database", "slab": {"atoms": 27, "thickness_A": 12.2, "surface_cell": {"a": 3.7, "b": 8.14, "gamma": 90.0}}}, "ground_state": {"method": "r²SCAN", "program": "dft", "energy_above_hull_meV_per_atom": 38, "magnetic_order": "ferromagnetic"}, "notes_on_the_results": {"notes": ["Another cut of this face gives 2.13 J/m², as the mean of its two sides."]}, "run_times": {"this_property": ["The learned potential PET-OMat, first guess at the structure, which DFT may not use (9 atoms): 10 s on 4 vCPUs (AMD EPYC).", "The learned potential PET-OMat, screening and relaxations of candidate slabs, 3 runs (at most 96 atoms): from 28 s (1 face) to 3.7 min (12 faces) on 16 vCPUs, summing to 5.1 min.", "r²SCAN relaxation in a fixed cell, 4 runs (spin-polarised, cell with vacuum): from 2.0 min (18 atoms, 60 k-points, 4 steps) to 23 min (54 atoms, 25 k-points, 7 steps) on 16 vCPUs (Intel Xeon), summing to 35 min.", "r²SCAN single point, 8 runs (spin-polarised): from 70 s (9 atoms, 1,470 k-points) to 11 min (54 atoms, 56 k-points, cell with vacuum) on 16 vCPUs (Intel Xeon), summing to 33 min.", "Together these used 20 vCPU-hours.", "These runs were for 4 cuts of its faces together."]}}